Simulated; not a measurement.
{"formula": "Ca2Ir3Al9", "space_group": "Cmcm", "property": "orbital make-up of the electronic states", "method": {"name": "r²SCAN, with Löwdin's projections of the states", "program": "our DFT code", "known_error": "In our tests on 61 crystals, our DFT code and VASP agreed within 0.05 eV on a centre and 1 point on a share nine times in ten, but another choice of orbitals often changes a share by 10 to 60% of itself, and typically moves a centre by 0.1 eV, or by 0.3 for an early metal's d and 0.7 for a metal's p."}, "notes": ["Our DFT code projects the states on free atoms' orbitals, made orthogonal by Löwdin's method, and our own script averages over energy, so counts and shares are approximate.", "A shell's centre is the mean energy of the middle 80% of its filled states, over all its element's atoms, and its marks are the means around their 10% and 90% points. Its count includes its share of the bonds, so a formally empty shell has one too.", "Energies are from the Fermi level, and states are counted down to −12 eV, or −17 for Al 3p. A shell may have gaps between its marks, so its centre is a mean and needn't be a level. Weight in a distant band can pull a mark far out, and the centre too.", "Densities of states are of both spins, and are converged to about 5%, except beside narrow peaks and in dips. Those at the Fermi level are averaged over about 0.1 eV, so beside a steep edge they take in its tail.", "The rest of the states lies in shells that aren't named, such as most elements' outer s, or in no orbital, as between the atoms. Most metals' empty p shells aren't projected on, so their neighbours' counts and shares take in part of that weight.", "The empty d shell of Ca is projected on for the shares, and not for the counts.", "The d shell of Ca is wide enough to take in part of the neighbours' states, so its weight at the Fermi level can be too high.", "These states are calculated without spin–orbit coupling, which would split Ir 5d."], "values": {"filled_shells": {"Ir 5d": {"electrons_per_atom": 8.3, "centre_eV": -3.17, "lower_mark_eV": -5.0, "upper_mark_eV": -1.4}, "Al 3p": {"electrons_per_atom": 2.3, "centre_eV": -3.47, "lower_mark_eV": -7.6, "upper_mark_eV": -0.6}}, "states_at_the_fermi_level_per_eV_per_atom": 0.33, "mean_states_per_eV_per_atom_in_ranges_from_the_fermi_level": {"−1.5 to 0 eV": 0.47, "−0.3 to 0 eV": 0.33, "0 to 0.3 eV": 0.33, "0 to 1.5 eV": 0.19}, "shares_at_the_fermi_level_percent": {"Al 3p": 52, "Ir 5d": 19, "Ca 3d": 17, "the rest": 13}, "states_at_the_fermi_level_per_eV_per_atom_of_its_element": {"Ca 3d": 0.38, "Ir 5d": 0.28, "Al 3p": 0.26}}, "structure": {"cell": {"a": 12.945, "b": 7.586, "c": 9.606}, "sites": [["Ca", "8g", 0.161, 0.167, 0.25], ["Ir", "4a", 0, 0, 0], ["Ir", "8e", 0.3285, 0, 0], ["Al", "4c", 0, 0.8692, 0.25], ["Al", "8f", 0, 0.3345, 0.0438], ["Al", "8g", 0.1056, 0.5588, 0.25], ["Al", "16h", 0.1665, 0.1687, 0.5697]], "relaxed_in": "r²SCAN", "starting_structure": "a measured one from the Crystallography Open Database"}, "ground_state": {"method": "r²SCAN", "program": "our DFT code", "energy_above_hull_meV_per_atom": 0, "magnetic_order": "none"}, "notes_on_the_results": {"notes": ["Within 1.5 eV of the Fermi level the density of states, per eV and atom and averaged over about 0.1 eV, is highest (0.57) at −0.95 eV. Within 1.5 eV of the Fermi level it is lowest (0.033) at the upper end of that range."]}, "run_times": {"this_property": ["Our DFT code, r²SCAN single point with density of states, 2 runs (28 atoms, 144 k-points, 700-point k-mesh for the density of states): 59 to 72 s each on 16 vCPUs (AMD EPYC).", "Of these, the runs added for the analysis of the shells (methods run: r²SCAN) used 16 vCPU-minutes.", "Of these, the runs added for the analysis of the Fermi level (methods run: r²SCAN) used 19 vCPU-minutes.", "A calculation may also rest on runs that weren't added for it."]}}